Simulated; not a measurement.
{"formula": "C14H19IN2", "space_group": "P-1", "property": "spin–orbit splittings at the band edges", "method": {"name": "r²SCAN with spin–orbit coupling", "program": "dft", "known_error": "In our tests on 11 semiconductors with no atom heavier than tellurium, r²SCAN's split-off energies were typically 5% under the measured ones (in Carrier and Wei, arXiv:cond-mat/0403409), while its gaps are usually too narrow, and its spin splittings have had only one test against measurement (Sakano et al., arXiv:1205.3005)."}, "notes": ["The bands, and so the gap, were made self-consistent with spin–orbit coupling, with no atom moved.", "The crystal has an inversion, which with time reversal keeps every level twofold, so no band's spins are split.", "Coordinates of k are in the reciprocal axes of the conventional cell.", "The remaining notes are on the crystal's structure and ground state.", "In a crystal of molecules, the gap in r²SCAN+rVV10 was typically 35 to 45% narrower than by G₀W₀ in our tests.", "With spin–orbit coupling a gap in r²SCAN+rVV10 is usually too narrow, so it needn't be nearer the real one than the gap without."], "values": {"r²SCAN_gap_without_the_coupling_eV": 3.81, "r²SCAN_gap_with_the_coupling_eV": 3.6, "valence_top_at": "zone-boundary point k = (0.5, 0.5, 0.5)", "conduction_bottom_at": "near k = (0.06, 0.12, 0.27)", "valence_spin_splitting_meV": 0, "valence_spin_splitting_coefficient_α_eV_Å": 0, "conduction_spin_splitting_meV": 0, "conduction_spin_splitting_coefficient_α_eV_Å": 0}, "structure": {"cell": {"a": 8.172, "b": 9.303, "c": 10.062, "alpha": 86.39, "beta": 84.99, "gamma": 64.24}, "sites": [["C", "2i", 0.0354, 0.1124, 0.1444], ["C", "2i", 0.038, 0.965, 0.1834], ["C", "2i", 0.1233, 0.0523, 0.8037], ["C", "2i", 0.1295, 0.7581, 0.8804], ["C", "2i", 0.1423, 0.6146, 0.4761], ["C", "2i", 0.1818, 0.7507, 0.5169], ["C", "2i", 0.1906, 0.4698, 0.1556], ["C", "2i", 0.2098, 0.131, 0.1271], ["C", "2i", 0.2434, 0.3388, 0.2568], ["C", "2i", 0.2871, 0.9233, 0.8312], ["C", "2i", 0.2905, 0.7757, 0.8692], ["C", "2i", 0.2955, 0.1085, 0.364], ["C", "2i", 0.3196, 0.4753, 0.4311], ["C", "2i", 0.3269, 0.2013, 0.4475], ["H", "2i", 0.0564, 0.8565, 0.5413], ["H", "2i", 0.0489, 0.6544, 0.3956], ["H", "2i", 0.0416, 0.5351, 0.157], ["H", "2i", 0.0768, 0.5744, 0.5602], ["H", "2i", 0.1232, 0.1669, 0.7761], ["H", "2i", 0.133, 0.6423, 0.9084], ["H", "2i", 0.1676, 0.8637, 0.1998], ["H", "2i", 0.2095, 0.2106, 0.0427], ["H", "2i", 0.2589, 0.7822, 0.4354], ["H", "2i", 0.2616, 0.7163, 0.6047], ["H", "2i", 0.2426, 0.4235, 0.0557], ["H", "2i", 0.2461, 0.5534, 0.175], ["H", "2i", 0.3085, -0.0118, 0.375], ["H", "2i", 0.3258, 0.0151, 0.1104], ["H", "2i", 0.3666, 0.1826, 0.5491], ["H", "2i", 0.3957, 0.5141, 0.3537], ["H", "2i", 0.4102, 0.9409, 0.8248], ["H", "2i", 0.4166, 0.6744, 0.8925], ["H", "2i", 0.4037, 0.4253, 0.5158], ["N", "2i", 0.2448, 0.195, 0.2463], ["N", "2i", 0.2948, 0.3431, 0.3792], ["I", "2i", 0.404, 0.3102, 0.7981]], "relaxed_in": "r²SCAN+rVV10", "starting_structure": "a measured one from the Crystallography Open Database"}, "ground_state": {"method": "r²SCAN+rVV10", "program": "dft", "energy_above_hull_meV_per_atom": 129, "magnetic_order": "none"}, "notes_on_the_results": {"notes": ["Without the coupling, neither edge is a threefold level that lies clear of the other bands, so no split-off energy is given."]}, "run_times": {"this_property": ["r²SCAN single point, 2 runs (72 atoms): 12 s (18 k-points) and 33 s (60 k-points) on 16 vCPUs (Intel Xeon).", "r²SCAN single point with band energies, 2 runs (72 atoms, 18 k-points): 35 s (bands at 51 k-points) and 65 s (bands at 65 k-points) on 16 vCPUs (Intel Xeon).", "r²SCAN+SOC single point with band energies (72 atoms, 18 k-points, with a search for the band edges over many further k-points): 56 s on 16 vCPUs (Intel Xeon).", "Together these used 54 vCPU-minutes."]}}